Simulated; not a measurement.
{"formula": "Ca3CuAu3", "space_group": "C2/m", "property": "orbital make-up of the electronic states", "method": {"name": "r²SCAN, with Löwdin's projections of the states", "program": "our DFT code", "known_error": "In our tests on 61 crystals, our DFT code and VASP agreed within 0.05 eV on a centre and 1 point on a share nine times in ten, but another choice of orbitals often changes a share by 10 to 60% of itself, and typically moves a centre by 0.1 eV, or by 0.3 for an early metal's d and 0.7 for a metal's p."}, "notes": ["Our DFT code projects the states on free atoms' orbitals, made orthogonal by Löwdin's method, and our own script averages over energy, so counts and shares are approximate.", "A shell's centre is the mean energy of the middle 80% of its filled states, over all its element's atoms, and its marks are the means around their 10% and 90% points. Its count includes its share of the bonds, so a formally empty shell has one too.", "Energies are from the Fermi level, and states are counted down to −12 eV. A shell may have gaps between its marks, so its centre is a mean and needn't be a level. Weight in a distant band can pull a mark far out, and the centre too.", "Densities of states are of both spins, and are converged to about 5%, except beside narrow peaks and in dips. Those at the Fermi level are averaged over about 0.1 eV, so beside a steep edge they take in its tail.", "The empty d shell of Ca is projected on for the shares, and not for the counts.", "The d shell of Ca is wide enough to take in part of the neighbours' states, so its weight at the Fermi level can be too high.", "These states are calculated without spin–orbit coupling, which would split Au 5d."], "caution": "Some of these results are doubtful; see the notes after them.", "values": {"filled_shells": {"Cu 3d": {"electrons_per_atom": 9.9, "centre_eV": -2.65, "lower_mark_eV": -4.3, "upper_mark_eV": -2.2}, "Au 5d": {"electrons_per_atom": 9.8, "centre_eV": -4.88, "lower_mark_eV": -5.7, "upper_mark_eV": -3.7}}, "states_at_the_fermi_level_per_eV_per_atom": 0.48, "mean_states_per_eV_per_atom_in_ranges_from_the_fermi_level": {"−1.5 to 0 eV": 0.32, "−0.3 to 0 eV": 0.4, "0 to 0.3 eV": 0.45, "0 to 1.5 eV": 0.62}, "shares_at_the_fermi_level_percent": {"Ca 3d": 41, "Au 5d": 4, "Cu 3d": 2, "the rest": 53}, "states_at_the_fermi_level_per_eV_per_atom_of_its_element": {"Ca 3d": 0.46, "Cu 3d": 0.075, "Au 5d": 0.049}}, "structure": {"cell": {"a": 10.84, "b": 4.22, "c": 15.073, "beta": 109.09}, "sites": [["Ca", "4i", 0.0338, 0, 0.3907], ["Ca", "4i", 0.1035, 0, 0.9204], ["Ca", "4i", 0.2453, 0, 0.2365], ["Cu", "4i", 0.268, 0, 0.6084], ["Au", "4i", 0.3614, 0, 0.4549], ["Au", "4i", 0.383, 0, 0.9215], ["Au", "4i", 0.4682, 0, 0.7616]], "relaxed_in": "r²SCAN", "starting_structure": "a calculated one from the Alexandria database"}, "ground_state": {"method": "r²SCAN", "program": "our DFT code", "energy_above_hull_meV_per_atom": 41, "magnetic_order": "none"}, "notes_on_the_results": {"notes": ["Within 1.5 eV of the Fermi level the density of states, per eV and atom and averaged over about 0.1 eV, is highest (0.77) at +1.35 eV. Within 1.5 eV of the Fermi level it is lowest (0.24) at −1.40 eV.", "The rest of the states lies in shells that aren't named, such as most elements' outer s, or in no orbital, as between the atoms. At the Fermi level it is so large that the named shells are a poor description. Most metals' empty p shells aren't projected on, so their neighbours' counts and shares take in part of that weight."]}, "run_times": {"this_property": ["Our DFT code, r²SCAN single point with density of states, 2 runs (14 atoms, 9×9×9 k-mesh, 17×17×17 k-mesh for the density of states): 4.5 to 4.7 min each on 16 vCPUs (AMD EPYC).", "Of these, the runs added for the analysis of the shells (methods run: r²SCAN) used 72 vCPU-minutes.", "Of these, the runs added for the analysis of the Fermi level (methods run: r²SCAN) used 75 vCPU-minutes.", "A calculation may also rest on runs that weren't added for it."]}}